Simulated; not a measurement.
{"formula": "Na4GeS4", "space_group": "P-42_1c", "property": "electric field gradients and quadrupole couplings", "method": {"name": "r²SCAN", "program": "dft", "known_error": "In our tests on 74 crystals, 83 quadrupole couplings of various elements lay typically 10% from the measured ones, and within 25% four times in five, though small ones can be far off."}, "notes": ["The gradients are for atoms at rest. Vzz is the tensor's principal value of largest size. A coupling is the size of eQVzz/h, for the isotope's tabulated quadrupole moment Q (Stone, IAEA, INDC(NDS)-0833, 2021).", "The remaining notes are on the crystal's structure and ground state.", "The gap in r²SCAN is typically 20 to 30% too narrow, by our tests."], "values": {"sites": {"Na": {"Vzz_1e21_V_per_m2": -0.82, "asymmetry": 0.42, "Vzz_axis": "towards a neighbouring S", "isotope": "23Na", "quadrupole_coupling_size_MHz": 2.07, "highest_NQR_line_MHz": 1.06}, "Ge": {"Vzz_1e21_V_per_m2": 1.05, "asymmetry": 0.0, "isotope": "73Ge", "quadrupole_coupling_size_MHz": 4.96, "highest_NQR_line_MHz": 0.827}, "S": {"Vzz_1e21_V_per_m2": 14.9, "asymmetry": 0.15, "isotope": "33S", "quadrupole_coupling_size_MHz": 25.1, "highest_NQR_line_MHz": 12.6}}}, "structure": {"cell": {"a": 7.698, "c": 6.86}, "sites": [["Na", "8e", 0.0919, 0.301, 0.4707], ["Ge", "2a", 0, 0, 0], ["S", "8e", 0.0879, 0.7754, 0.8194]], "relaxed_in": "r²SCAN", "starting_structure": "a guess, made by putting other elements into another crystal's structure, and relaxing or resizing it with learned potentials"}, "ground_state": {"method": "r²SCAN", "program": "dft", "energy_above_hull_meV_per_atom": 0, "magnetic_order": "none"}, "run_times": {"this_property": ["r²SCAN single point with electric field gradients (18 atoms, 96 k-points): 27 s on 4 vCPUs (Intel Xeon)."]}}